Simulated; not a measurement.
{"formula": "NiTa2O6", "space_group": "P4_2/mnm", "property": "relaxed structure and ground state", "method": {"name": "MS2", "program": "VASP 6.6.1", "in_general": "The crystal is relaxed with density functional theory in VASP, a plane-wave PAW code, using MS2, a meta-GGA functional, with spin. DFT starts from a learned potential's guess (PET-MAD or PET-OMat) where that lies near the starting structure, and from the starting structure too where the guess goes far. A few collinear magnetic orders are tried wherever a moment survives, and the relaxation keeps the starting symmetry unless such an order lowers it. All this is at 0 K, for perfectly ordered crystals, without zero-point energy, spin–orbit coupling, a Hubbard U or long-range dispersion forces. VASP gives the energies, forces and stresses, and our own optimiser moves the atoms and the cell, with the stress corrected for the finite cutoff. In our tests, runs on one structure settled in states up to 0.17 eV per atom apart, and volumes were up to 8% too small."}, "caution": "Some of these results are doubtful; see the notes after them.", "structure": {"cell": {"a": 4.728, "c": 9.049}, "sites": [["Ni", "2a", 0, 0, 0], ["Ta", "4e", 0, 0, 0.3311], ["O", "4f", 0.309, 0.309, 0], ["O", "8j", 0.2971, 0.2971, 0.3265]], "relaxed_in": "MS2", "starting_structure": "a measured one from the Crystallography Open Database", "before_relaxation": {"space_group": "P4_2/mnm", "cell": {"a": 4.722, "c": 9.15}, "sites": [["Ni", "2a", 0, 0, 0], ["Ta", "4e", 0, 0, 0.3316], ["O", "4f", 0.307, 0.307, 0], ["O", "8j", 0.297, 0.297, 0.327]]}}, "values": {"volume_Å3_per_atom": 11.24, "density_g_per_cm3": 8.48, "formation_energy_eV_per_atom": -2.497, "band_gap_eV": 2.78, "least_direct_gap_eV": 2.89, "magnetic_order": "antiferromagnetic", "net_spin_moment_μB_per_formula_unit": 0.0, "largest_atomic_spin_moment_μB": 1.64}, "measured": ["Measured at an unlisted temperature: a = 4.722 Å and c = 9.150 Å (Müller-Buschbaum and Wichmann, Zeitschrift für anorganische und allgemeine Chemie, 1986; COD 2002356). The relaxed volume is 0.8% smaller. In the measured cell, the relaxed fractional coordinates put every atom within 0.02 Å of its measured place."], "notes_on_the_results": {"notes": ["Relaxed NiTa₂O₆: space group P4_2/mnm, 18 atoms in the primitive cell, 11.24 Å³ per atom, 8.48 g/cm³", "Neighbours: Ni has 6 O (2 at 2.07 and 4 at 2.08 Å) [NiO₆ octahedron, angles 82 to 98°]. Ta has 6 O (2 at 1.97 and 4 at 1.99 Å) [TaO₆ octahedron, angles 80 to 97°]. O1 has 2 Ta at 1.99 Å and 1 Ni at 2.07 Å. O2 has 2 Ta at 1.97 and 1.99 Å and 1 Ni at 2.08 Å. The shortest Ni–Ta distance is 3.00 Å and Ta–Ta 3.06 Å.", "Formation energy: −2.497 eV per atom, from ferromagnetic fcc Ni (space group Fm-3m), bcc Ta (space group Im-3m) and O₂ molecules.", "Magnetism: antiferromagnetic, with no net moment. Spins are opposed in half of the Ni–Ni pairs at 4.73 Å and in half at 5.63 Å. The spins form (100) layers 2.4 Å apart, two up and two down. The moments within atomic spheres, whose radii are about 0.4 of each atom's shortest bond and so grow with it, are Ni ±1.64, O2 ±0.04 μB.", "This is the lowest state found from six collinear starts. On the structure relaxed from parallel spins, rougher runs with fewer k-points give the states these energies in meV per Ni, by the share of Ni–Ni pairs that are opposed: this order (half at 4.73 Å and half at 5.63 Å), −9.9; none at 4.73 Å and half at 5.63 Å, −0.4; parallel, 0; all at 4.73 Å and half at 5.63 Å, +0.1. With each relaxed and with the full k-points, this state lies 6.5 meV per Ni below parallel spins. The list leaves out the state without moments, which lies at +1706.", "This order shifts atoms by up to 0.01 Å, which is averaged out in the structure above.", "Band gap (MS2): 2.78 eV, indirect. The least direct gap is 2.89 eV. That is in the zone of the magnetic cell, which is twice as large as the crystal's primitive cell and folds its bands."]}, "run_times": {"this_calculation": ["VASP, MS2 single point, 6 runs (light settings): from 2.7 min (18 atoms, 32 k-points) to 25 min (36 atoms, 18 k-points, spin-polarised) on 4 vCPUs, summing to 73 min.", "VASP, MS2 single point, 9 runs (spin-polarised): from 11 min (36 atoms, 16 k-points, light settings) to 2.0 h (36 atoms, 64 k-points) on 16 vCPUs, summing to 6.5 h.", "The learned potential PET-OMat, finite-difference Hessian to precondition DFT's relaxation, 3 runs: from 10 s (18 atoms) to 17 s (36 atoms) on 4 vCPUs (AMD EPYC), summing to 41 s.", "VASP, MS2 relaxation, 2 runs (18 atoms, spin-polarised): 17 min (32 k-points, 4 steps) and 40 min (128 k-points, 3 steps) on 16 vCPUs.", "VASP, MS2 relaxation (36 atoms, 64 k-points, spin-polarised, 3 steps): 57 min on 32 vCPUs (AMD EPYC).", "VASP, MS2 single point with band energies, 2 runs (36 atoms, 64 k-points, spin-polarised): 1.7 h (bands at 104 k-points) and 2.2 h (bands at 98 k-points) on 32 vCPUs.", "Together these used 280 vCPU-hours."]}}